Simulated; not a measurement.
{"material": "amorphous Al₆₂Y₂₁Hf₁₇ oxide", "nominal_atomic_percent": {"Al": 23.98, "Hf": 6.58, "O": 61.32, "Y": 8.12}, "how_its_cells_were_made": "The learned potential PET-MAD-S 1.6 cooled 6 melts of about 100 atoms (starting temperature 3200 to 4000 K) at 70 to 87 K/ps, with its pressure corrected to DFT's, to 45% of their starting temperature, and then to 300 K in a few ps. VASP, in r²SCAN+rVV10 without spin, then relaxed each glass's atoms and volume at 0 K. Springs kept the hot anions from pairing. So fast a quench leaves more disorder than a real glass has, and the composition may really crystallise or unmix.", "cell": "Number 4 of 6. One cell's values scatter about the glass's.", "atoms_in_the_cell": {"Al": 24, "Hf": 6, "O": 60, "Y": 8}, "structure": {"method": "A learned potential's quench, last relaxed in r²SCAN+rVV10 by our DFT code.", "cubic_cell_side_angstrom": 10.632, "positions_angstrom": {"Al": [[2.46, 7.55, 6.76], [1.67, 0.8, 3.49], [7.03, 3.28, 1.23], [5.18, 9.09, 3.8], [4.13, 2.34, 1.87], [10.49, 8.01, 9.83], [2.61, 6.98, 10.11], [2.5, 10.25, 6.47], [5.02, 5.96, 1.32], [9.12, 5.01, 2.5], [9.65, 8.96, 6.88], [3.12, 7.18, 3.61], [4.01, 4.55, 4.09], [6.33, 0.3, 1.55], [7.25, 3.81, 8.99], [0.83, 0.01, 9.02], [7.98, 7.46, 1.11], [5.95, 2.06, 7.19], [0.7, 8.52, 4.38], [5.21, 8.64, 10.56], [0.95, 5.47, 4.68], [5.26, 6.55, 5.55], [7.45, 6.72, 7.63], [10.59, 5.5, 0.21]], "Hf": [[10.0, 2.51, 3.26], [5.61, 9.26, 7.12], [7.95, 7.55, 4.44], [4.62, 1.21, 4.59], [9.59, 2.0, 7.22], [0.94, 5.21, 8.02]], "O": [[4.78, 9.92, 5.31], [7.24, 5.5, 8.78], [10.12, 4.72, 4.03], [0.21, 3.53, 7.12], [6.13, 7.39, 0.94], [3.99, 5.84, 2.83], [9.76, 8.36, 5.17], [2.32, 6.81, 8.38], [5.83, 1.97, 1.5], [7.89, 6.13, 5.99], [0.6, 1.34, 1.98], [8.41, 8.39, 2.6], [1.58, 8.86, 5.85], [3.48, 8.43, 10.4], [7.78, 0.08, 0.65], [5.76, 7.21, 7.08], [9.05, 2.4, 5.21], [0.94, 9.78, 3.2], [5.86, 7.5, 4.16], [1.15, 4.47, 9.94], [5.63, 3.09, 8.62], [6.09, 8.98, 9.13], [1.05, 7.0, 0.33], [1.01, 6.28, 6.27], [6.08, 10.57, 3.29], [9.24, 0.05, 6.7], [3.69, 8.67, 2.94], [10.03, 1.16, 9.12], [3.55, 7.0, 5.38], [1.44, 0.69, 7.38], [3.1, 2.99, 0.68], [8.88, 8.44, 10.55], [9.07, 6.06, 1.08], [8.95, 0.79, 3.13], [8.1, 3.46, 2.68], [0.57, 9.57, 0.01], [4.26, 1.86, 6.51], [7.85, 2.91, 7.51], [6.52, 0.41, 7.58], [6.39, 2.06, 5.33], [5.0, 10.1, 0.84], [10.19, 6.29, 9.14], [0.13, 9.04, 8.3], [7.96, 3.17, 10.42], [5.37, 4.87, 5.17], [2.11, 0.8, 10.0], [3.85, 5.89, 0.0], [5.81, 4.48, 1.1], [7.82, 5.84, 3.4], [2.67, 0.63, 5.02], [7.18, 9.09, 5.58], [2.69, 4.12, 7.81], [1.35, 6.99, 3.71], [10.45, 4.06, 1.54], [2.39, 4.45, 4.72], [4.37, 2.98, 3.5], [8.31, 8.26, 7.79], [0.92, 2.13, 4.4], [3.54, 9.1, 7.37], [3.29, 0.91, 2.6]], "Y": [[7.58, 4.15, 4.98], [7.86, 0.44, 4.92], [2.66, 10.01, 0.99], [3.9, 3.99, 9.57], [2.16, 2.65, 6.28], [8.01, 10.14, 9.19], [0.95, 2.49, 0.16], [9.69, 10.03, 1.64]]}}, "density": {"method": "The volume that VASP's r²SCAN+rVV10 gave after the learned potential's quench.", "known_error": "It was 4% from the measured density (root mean square) in 45 oxide glasses and dense films.", "g_per_cm3": 4.68}, "thermal_conductivity": {"method": "Calculated by the harmonic theory of Allen and Feldman, in r²SCAN+rVV10 without spin, by our plane-wave PAW DFT code. That relaxed the cell's atoms again at its volume, to 0.003 eV/Å, and found its force constants by perturbation theory, at 500 eV and Γ. They were interpolated to 4×4×4 wavevectors, with the long-ranged forces of the Born charges. A mode's diffusivity sums its couplings to the others by the heat flux, and we gave that sum's delta function a Gaussian's standard deviation of 1.4 meV, which is four spacings of the lower half of the modes. The modes have Bose–Einstein statistics, and the structure is frozen at every temperature. Anharmonicity, the long free paths of sound waves, any electrons' heat and a film's interfaces are left out.", "known_error": "It usually reads low, and it failed its check on films. For about 55 bulk oxide glasses at room temperature, it gave a median 0.8 of the measured value, and 0.65 to 1.1 for eight in ten. About a quarter of those were measured as diffusivities, which we multiplied by our own heat capacities. For 19 oxide and nitride films the median was 0.8 too, but that range was 0.5 to 1.6, and it predicted the changes between one laboratory's films no better than assuming none. In–Zn and In–Ga–Zn oxides read 0.45 to 0.75, and no oxide of Hf or Zr could be checked. Other temperatures are nearly unchecked, and the cold values can be much lower still, as Si₃N₄'s was at 100 K.", "at_300_k_w_per_m_k": 0.941, "along_x_y_and_z_at_300_k_w_per_m_k": [0.935, 1.02, 0.867], "by_temperature_w_per_m_k": {"100 K": 0.411, "150 K": 0.605, "200 K": 0.753, "250 K": 0.861, "300 K": 0.941, "400 K": 1.04, "500 K": 1.1, "600 K": 1.14}}, "dielectric_response": {"method": "Perturbation theory in r²SCAN+rVV10 by our DFT code, on a shifted 2×2×2 mesh, with the ions' part from the harmonic modes at Γ. One soft mode can dominate that part in a cell.", "known_error": "These weren't themselves checked against measurements. In 356 oxide cells both constants were a median 2% above those of a method in VASP, whose static constant erred by about 25% against measured oxides. That one was 1.6 to 1.8 times too high for five of nine films with much La or Zr, and only 0.4 to 0.6 of the four highest measured constants, those of Nb₂O₅, SrTa₂O₆, LaLuO₃ and a bismuth borate.", "electronic_dielectric_constant": 3.24, "static_dielectric_constant": 11.2, "mean_born_charges_e": {"Al": 2.77, "Hf": 4.57, "O": -2.05, "Y": 3.67}}, "run_times": ["r²SCAN+rVV10 relaxation, perturbation theory with a field and Allen–Feldman sums in our DFT code (98 atoms): 512 s on 16 vCPUs (AMD EPYC)."]}